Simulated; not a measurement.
{"formula": "Cs5Np2F12", "space_group": "P-1", "property": "relaxed structure and formation energy", "method": {"name": "r²SCAN+U (U = 1 eV on Np)", "program": "dft", "known_error": "On 18 oxides and halides of Np and Pu in our tests, each left out of the fit of its elements' energies, it missed measured formation enthalpies by 0.04 eV per atom on average, but, partly against estimated enthalpies, it put some halides 0.05 to 0.27 too low. Its competing phases and elements may have used any of our builds. Put on one zero, their energies agreed within 0.13 meV per atom in nine of ten, but about one magnetic run in fifty ended in another state."}, "notes": ["A learned potential took the relaxation's first steps, and DFT finished it. No distortion of lower symmetry was looked for, except any that an order of spins or orbitals brings, so the crystal may be unstable against one.", "The values with spin–orbit coupling rest on a further run, with no atom moved and the spins started along c. All the others leave it out.", "The hull is built from a list of measured and predicted phases of these elements, in the same method. Most of those were relaxed by a learned potential and then loosely by DFT, which in a few left the potential's cell as it was.", "The energies of the metals with a U, and of O₂, F₂ and Cl₂, each have a shift that is fitted to measured formation enthalpies.", "In our tests on halides, partly against estimated enthalpies, the method favoured trivalent Np too much, by up to 0.25 eV per atom, which bears on the energy above the hull.", "A label such as Cs1 counts that element's sites, in the structure's order.", "The formation energy is relative to bcc Cs, Np's fitted energy and F₂'s fitted energy.", "Our list of phases has no other structure of this formula, so none was compared.", "The moments on neptunium are the spins alone, without the orbital moment, which opposes the spin and is usually as large or larger. The real moments on neptunium, and their order, may be quite different, or they may vanish.", "Neptunium has no stable isotope, so this crystal is radioactive.", "The formation energy isn't corrected for spin–orbit coupling.", "r²SCAN+U can choose the wrong magnetic order, or give one to a crystal that really has none."], "caution": "Some of these results are doubtful; see the notes after them.", "values": {"formation_energy_eV_per_atom": -3.484, "energy_above_hull_meV_per_atom": 22, "band_gap_eV": 0.0, "states_at_fermi_level_per_eV_per_atom": 0.46, "unenhanced_sommerfeld_coefficient_mJ_per_K2_per_mol_of_atoms": 1.09, "density_g_per_cm3": 5.42, "volume_Å3_per_atom": 22.04, "magnetic_order": "ferromagnetic", "kind_of_order_is_decided_in_this_method": false, "net_moment_μB_per_formula_unit": 7.0, "band_gap_with_spin_orbit_eV": 0.0, "states_at_fermi_level_with_spin_orbit_per_eV_per_atom": 0.5, "dimensions_of_bonding": 3, "is_polar": false, "nearest_neighbours_Å": {"Np–F": 2.28, "Cs–F": 2.75}, "neighbours": {"Cs1": "6 F (2 at 2.75, 2 at 3.05 and 2 at 3.35 Å)", "Cs2": "7 F at 2.88 to 3.33 Å [1 more F at 3.88 Å]", "Cs3": "10 F at 2.88 to 3.41 Å", "Np": "8 F at 2.28 to 2.42 Å", "F1": "1 Np at 2.31 Å and 5 Cs at 3.07 to 3.41 Å", "F2 and F3": "1 Np at 2.30 to 2.34 Å and 4 Cs at 3.03 to 3.33 Å", "F4": "1 Np at 2.28 Å and 3 Cs (1 at 3.01, 1 at 3.04 and 1 at 3.14 Å)", "F5 and F6": "2 Np at 2.38 to 2.42 Å (117 to 118° apart) and 2 Cs at 2.75 to 2.97 Å"}, "shortest_distances_of_other_pairs_Å": {"Cs–Cs": 3.71}, "lowest_mixture_of_other_formulas": [{"formula": "Cs3NpF7", "space_group": "Cm", "share_of_atoms": 0.579, "formation_energy_eV_per_atom": -3.484, "structure_is_from": "Alexandria"}, {"formula": "CsF", "space_group": "Fm-3m", "share_of_atoms": 0.21, "formation_energy_eV_per_atom": -2.867, "structure_is_from": "the Materials Project"}, {"formula": "NpF3", "space_group": "P6_3cm", "share_of_atoms": 0.21, "formation_energy_eV_per_atom": -4.209, "structure_is_by_analogy": true}], "energy_above_that_mixture_meV_per_atom": 22}, "structure": {"cell": {"a": 7.892, "b": 8.186, "c": 8.192, "alpha": 119.64, "beta": 108.49, "gamma": 94.22}, "sites": [["Cs", "1a", 0, 0, 0], ["Cs", "2i", 0.0384, 0.6277, 0.3051], ["Cs", "2i", 0.446, 0.2419, 0.4846], ["Np", "2i", 0.4963, 0.7507, 0.0019], ["F", "2i", 0.2722, 0.7508, 0.1275], ["F", "2i", 0.2933, 0.6192, 0.6667], ["F", "2i", 0.2966, 0.3619, 0.1507], ["F", "2i", 0.3152, 0.0187, 0.6624], ["F", "2i", 0.3545, 0.4065, 0.8377], ["F", "2i", 0.3609, 0.0114, 0.0379]], "relaxed_in": "r²SCAN+U (U = 1 eV on Np)", "before_relaxation": {"source": "a calculated one from the Alexandria database", "space_group": "C2/m", "cell": {"a": 14.352, "b": 8.316, "c": 7.553, "beta": 107.04}, "sites": [["Cs", "2a", 0, 0, 0], ["Cs", "4i", 0.2454, 0, 0.438], ["Cs", "4i", 0.3303, 0, 0.9577], ["Np", "4h", 0, 0.2507, 0.5], ["F", "4i", 0.0401, 0, 0.3791], ["F", "4i", 0.4329, 0, 0.3506], ["F", "8j", 0.0943, 0.2937, 0.3028], ["F", "8j", 0.1455, 0.2028, 0.7234]]}}, "notes_on_the_results": {"notes": ["The states at the Fermi level are averaged over about 0.1 eV. Its bands overlap so little that this average may be what gives it most of them, so they and the Sommerfeld coefficient are only rough.", "The crystal's relaxation moved far from the starting structure.", "The crystal's relaxation began in space group C2/m with 19 atoms in the primitive cell, and didn't keep that symmetry.", "Through its 8 F, Np shares edges with 2 Np. That count leaves out Cs.", "The magnetic order is undecided, since the lowest states are too close to rank with confidence.", "Occupations of the f shells' natural orbitals, out of 1 for each spin, with U = 1 eV on Np: Np, majority 1.00 × 3, 0.53, 0.06, 0.04, 0.03 and minority 0.06, 0.04, 0.03 × 2, 0.02 × 2, 0.01. These 5f orbitals are found without spin–orbit coupling, which would mix them, so the real states are combinations of them.", "The electrons with a U may settle in several states, and this is the lowest that a search found in this cell. The orbitals with a U have less symmetry than the starting structure, and the atoms were free to follow. An order of f orbitals can distort a crystal far more here than it really does.", "Any gap is under 0.05 eV, as the valence and conduction bands touch or nearly do. They are at most 0.02 eV apart.", "The crystal comes out as a metal with its U, which suits insulators: a U favours moments, and an order of charges or orbitals that would open a gap can be missed."]}, "run_times": {"relaxation_and_ground_state": ["The learned potential PET-OMat, first guess at the structure, which DFT may not use (19 atoms): 7 s on 4 vCPUs (AMD EPYC).", "r²SCAN+U single point, 2 runs (19 atoms, 24 k-points, spin-polarised): 2.4 to 2.5 min each on 4 vCPUs (Intel Xeon).", "r²SCAN+U single point, 28 runs (spin-polarised): from 18 s (19 atoms, 3×3×3 k-mesh, light settings) to 12 min (38 atoms, 108 k-points) on 16 vCPUs, summing to 88 min.", "r²SCAN+U search for the lowest filling of the orbitals, 3 runs (19 atoms, spin-polarised, light settings): from 1.7 min (8 k-points) to 3.7 min (6 k-points) on 4 vCPUs (Intel Xeon), summing to 9.1 min.", "r²SCAN+U relaxation, 3 runs (19 atoms, spin-polarised): from 6.8 min (120 k-points, 4 steps) to 50 min (105 k-points, 21 steps) on 16 vCPUs (Intel Xeon), summing to 64 min.", "r²SCAN+U relaxation, with its SCF unconverged (38 atoms, 63 k-points, spin-polarised): 14 min on 16 vCPUs (Intel Xeon).", "r²SCAN+U relaxation, unfinished (38 atoms, 63 k-points, spin-polarised): 5.0 h on 32 vCPUs (Intel Xeon).", "r²SCAN+U single point with band energies, 2 runs (19 atoms, 216 k-points, spin-polarised): 4.6 min (bands at 7 k-points) and 10 min (bands at 324 k-points) on 16 vCPUs (Intel Xeon).", "r²SCAN+U single point with density of states (19 atoms, 48 k-points, 384-point k-mesh for the density of states, spin-polarised): 2.1 min on 16 vCPUs (Intel Xeon).", "r²SCAN+U+SOC single point with density of states (19 atoms, 48 k-points, 384-point k-mesh for the density of states): 16 min on 16 vCPUs (Intel Xeon).", "Together these used 214 vCPU-hours."]}}